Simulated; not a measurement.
{"formula": "BaSrInNbO6", "space_group": "F-43m", "property": "Pockels effect", "method": {"name": "r²SCAN perturbation theory for χ⁽²⁾, the Raman tensors, the Born charges and the vibrations at Γ, in a clamped cell at 0 K and at low optical frequency", "program": "The DFT code, with our own scripts for combining those by Veithen, Gonze and Ghosez's formula", "known_error": "In our tests of χ⁽²⁾, from which the electrons' part follows, on 17 crystals with gaps over 1.5 eV in r²SCAN, a main entry was typically 15% from the one measured with infrared light and at worst 3 times it, in NaNO₂, and small entries were far rougher."}, "notes": ["The electrons' response keeps r²SCAN's own gap, which is about 4.1 eV on its k-mesh, though a mesh can miss the band edges. The electrons' part of r doesn't rest on the vibrations, and is given for its own best directions.", "The remaining notes are on the crystal's structure and ground state.", "In a wide-gap oxide of Ti, V, Nb, Ta, Mo or W, the gap in r²SCAN is typically 0 to 15% below the measured edge of absorption, by our tests."], "caution": "Some of these results are doubtful; see the notes after them.", "values": {"largest_r_pm_per_V": null, "largest_n3r_pm_per_V": null, "largest_n3r_over_the_permittivity_along_the_field_pm_per_V": null, "largest_electrons_part_pm_per_V": 0.08, "refractive_index": 2.095}, "structure": {"cell": {"a": 8.243}, "sites": [["Ba", "4a", 0, 0, 0], ["Sr", "4b", 0.5, 0.5, 0.5], ["In", "4c", 0.25, 0.25, 0.25], ["Nb", "4d", 0.75, 0.75, 0.75], ["O", "24g", 0.5096, 0.25, 0.25]], "relaxed_in": "r²SCAN", "starting_structure": "a calculated one from the Materials Project"}, "ground_state": {"method": "r²SCAN", "program": "dft", "energy_above_hull_meV_per_atom": 23, "magnetic_order": "none"}, "notes_on_the_results": {"notes": ["No r is given. A vibration at Γ is imaginary, at 123i cm⁻¹, so in r²SCAN the crystal would distort, unless zero-point motion or heat holds it. The ions' response is given only at a minimum. That vibration's kinetic energy is 100% O. Moving the atoms along the vibration at 123i cm⁻¹ would lower the space group to I-4, R3 or Cm, or further, depending on how its components are combined."]}, "run_times": {"this_property": ["r²SCAN DFPT Raman tensors and χ⁽²⁾ with their ground state (10 atoms, 3×3×3 k-mesh, 4×4×4 k-mesh for the density and further k-points of its own for the field's response): 56 s on 16 vCPUs (Intel Xeon).", "r²SCAN DFPT Γ-point phonons, permittivity and Born charges with their ground state (10 atoms, 4×4×4 k-mesh, further k-points of its own for the field's response): 29 s on 4 vCPUs (AMD EPYC).", "Together these used 17 vCPU-minutes."]}}